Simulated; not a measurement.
{"formula": "Rb2TlRhBr6", "space_group": "Fm-3m", "property": "Bader charges", "method": {"name": "r²SCAN+rVV10, with Bader's analysis of the density", "program": "our DFT code", "known_error": "In our tests on over 100 crystals, our DFT code's and VASP's mean charges of an element differed by 0.01 e in the median, and by about 0.3 e at most, in perchlorates, where our DFT code's match a calculation with all the electrons."}, "notes": ["A Bader charge is not an oxidation state: in a salt it's usually smaller, and in an alloy it also counts how the atoms share the space.", "Our own script averages the atoms' charges, and gives any maximum of the density on a bond between two like atoms of a non-metal or metalloid to those atoms.", "The values leave out spin–orbit coupling.", "The remaining notes are on the crystal's structure and ground state.", "In our tests on compounds of Rh, Ir, Pd, Pt or Au with oxygen or a halogen, the gap in r²SCAN+rVV10 was typically 30 to 50% narrower than HSE06's, which may itself be too wide.", "With spin–orbit coupling a gap in r²SCAN+rVV10 is usually too narrow, so it needn't be nearer the real one than the gap without."], "structure": {"cell": {"a": 10.977}, "sites": [["Rb", "8c", 0.25, 0.25, 0.25], ["Tl", "4a", 0, 0, 0], ["Rh", "4b", 0.5, 0.5, 0.5], ["Br", "24e", 0.2731, 0, 0]], "relaxed_in": "r²SCAN+rVV10", "starting_structure": "a calculated one from the Alexandria database"}, "values": {"mean_charges_e": {"Rb": 0.89, "Tl": 0.73, "Rh": 0.7, "Br": -0.53}, "mean_basin_volumes_Å3": {"Rb": 32.1, "Tl": 26.2, "Rh": 14.6, "Br": 37.6}}, "ground_state": {"method": "r²SCAN+rVV10", "program": "our DFT code", "energy_above_hull_meV_per_atom": 41, "magnetic_order": "none"}, "run_times": {"this_property": ["Our DFT code, r²SCAN+rVV10 single point with Bader charges (10 atoms, 5×5×5 k-mesh): 26 s on 4 vCPUs (Intel Xeon)."]}}